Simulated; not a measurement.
{"formula": "CoPd2Al3", "space_group": "P4/mmm", "property": "magnetic ground state among collinear orders", "method": {"name": "r²SCAN", "program": "dft", "known_error": "On metals of V to Ni other than oxides and halides in our tests, it told rightly whether a magnet has a net moment or is an antiferromagnet in 82 of 96, made strong magnets' net moments 14% too large on average, and gave moments to 13 of 22 that have no magnetic order. Its competing phases and elements may have used any of our builds. Put on one zero, their energies agreed within 0.13 meV per atom in nine of ten, but about one magnetic run in fifty ended in another state."}, "notes": ["The moments are spins alone, and a site's is that within a sphere whose radius is about 0.4 of its atom's shortest bond.", "r²SCAN puts the magnetic metals Cr, Fe and Co too low in energy beside many of their compounds, so one that has been made can seem unstable, most of all where that element is among its competing phases.", "Plain r²SCAN's moments in the antiferromagnetic metals that we tested were about right where the measured ones are large, but 1 to 2 μB too high where those are about 2 μB or less. Plain r²SCAN also gives moments, small or large, to many metals that have no magnetic order."], "caution": "Some of these results are doubtful; see the notes after them.", "values": {"magnetic_order": "antiferromagnetic", "kind_of_order_is_decided_in_this_method": true, "net_moment_μB_per_formula_unit": 0.0, "site_moments_μB": {"Co": [1.03, -1.03]}, "list_of_orders": [{"order": "the ground state's order (spins opposed in none of the Co–Co pairs at 2.93 Å, none at 4.15 Å and all at 9.29 Å)", "energy_meV_per_magnetic_atom": -15.6}, {"order": "parallel spins", "energy_meV_per_magnetic_atom": 0}, {"order": "spins opposed in half of the Co–Co pairs at 2.93 Å, all at 4.15 Å and all at 9.29 Å", "energy_meV_per_magnetic_atom": 35}, {"order": "spins opposed in 1/4 of the Co–Co pairs at 2.93 Å, half at 4.15 Å and none at 9.29 Å", "energy_meV_per_magnetic_atom": 41}, {"order": "spins opposed in all of the Co–Co pairs at 2.93 Å, none at 4.15 Å and all at 9.29 Å (0.7 μB on Co)", "energy_meV_per_magnetic_atom": 92}]}, "structure": {"cell": {"a": 2.988, "c": 8.959}, "sites": [["Co", "1a", 0, 0, 0], ["Pd", "2g", 0, 0, 0.3292], ["Al", "1d", 0.5, 0.5, 0.5], ["Al", "2h", 0.5, 0.5, 0.1497]], "relaxed_in": "r²SCAN", "starting_structure": "a calculated one from the Alexandria database"}, "ground_state": {"method": "r²SCAN", "program": "dft", "energy_above_hull_meV_per_atom": 40}, "notes_on_the_results": {"notes": ["By their coarse meshes of k-points, the list's energies can be several meV off.", "Spins are parallel out to 8.45 Å, and opposed in 1/3 of the Co–Co pairs at 8.96 Å and in half at 9.45 Å. The spins form alternating (001) layers, 9.0 Å apart.", "This is the lowest state found from nine collinear starts. The list's distances and energies, per Co, are from rougher runs with fewer k-points, on the structure relaxed from parallel spins. With the two compared states relaxed and with the full k-points, this state lies 13.7 meV per Co below parallel spins. The list leaves out further states, from +45 up."]}}